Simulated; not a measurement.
{"formula": "RuP3O9", "space_group": "C2/c", "property": "dielectric response", "method": {"name": "r²SCAN finite displacements for the vibrations and the Born charges, by forces and Berry phases, and HSE06 perturbation theory for the electronic permittivity, at 0 K, in its magnetic order", "program": "dft", "known_error": "In our tests of this method on magnetic insulators in which HSE06 gave a value, most of them with a U, the electronic permittivity was typically 5% from the measured one (12 crystals, whose mean errors reached 10%), and the static one typically 7% (15, many measured at room temperature, whose mean errors reached 21%), but no tested crystal had a moment on a 4d or 5d metal."}, "notes": ["Perturbation theory here doesn't take r²SCAN with spin, so the electronic permittivity is HSE06's, on the same structure.", "The indices and the reflectance, at normal incidence, hold well below the gap and above the vibrations, and the polarisability is by Clausius and Mossotti's relation. A single permittivity is a mean over directions, and the single index and the reflectance follow from the mean electronic permittivity. The principal indices are listed lowest first, and the birefringence is their spread.", "Tensors have x along a and y in the plane of a and b, and a Born tensor is that of the atom at its site's listed position, with a row for each direction of the field. An element's sites are numbered in the structure's order.", "The listed frequencies are harmonic, at Γ and transverse, with each degenerate set given once, and a negative one is imaginary. Stability away from Γ wasn't calculated.", "The remaining notes are on the crystal's structure and ground state.", "A real form can lie above another if it is made at high pressure or temperature. DFT can also misrank two forms, as r²SCAN puts rutile above anatase, and hcp Co above bcc.", "r²SCAN can choose the wrong magnetic order, or give one to a crystal that really has none."], "caution": "Some of these results are doubtful; see the notes after them.", "structure": {"cell": {"a": 13.214, "b": 6.513, "c": 9.399, "beta": 126.77}, "sites": [["Ru", "4c", 0.25, 0.25, 0], ["P", "4e", 0, 0.4512, 0.25], ["P", "8f", 0.1141, 0.0947, 0.1809], ["O", "4a", 0, 0, 0], ["O", "8f", 0.0574, 0.3095, 0.1791], ["O", "8f", 0.0999, 0.4304, 0.9105], ["O", "8f", 0.1358, 0.0244, 0.8333], ["O", "8f", 0.2259, 0.1272, 0.1816]], "relaxed_in": "r²SCAN", "starting_structure": "a calculated one from the Materials Project"}, "values": {"static_permittivity": null, "electronic_permittivity": 2.97, "ionic_permittivity": null, "refractive_index": 1.72, "principal_refractive_indices": [1.715, 1.717, 1.734], "birefringence": 0.018, "reflectance_below_the_gap": 0.07, "electronic_polarisability_Å3_per_formula_unit": 15.3, "static_permittivity_tensor": null, "electronic_permittivity_tensor": [[2.99, 0, 0.02], [0, 2.94, 0], [0.02, 0, 2.96]], "born_charges_e": [{"site": "Ru", "mean": 3.41, "tensor": [[3.36, -0.38, 0.27], [-0.17, 3.55, 0.35], [0.63, 0.32, 3.33]]}, {"site": "P1", "mean": 4.41, "tensor": [[4.11, 0, 0.96], [0, 4.97, 0], [0.09, 0, 4.15]]}, {"site": "P2", "mean": 4.29, "tensor": [[4.3, -0.48, 0.53], [0.6, 4.15, -0.33], [-0.79, 0.14, 4.42]]}, {"site": "O1", "mean": -2.08, "tensor": [[-1.39, -0.4, -0.97], [-0.52, -1.39, -0.98], [-0.74, -1.06, -3.45]]}, {"site": "O2", "mean": -2.04, "tensor": [[-2.16, 1.41, 0.22], [1.38, -2.86, -0.3], [0.43, -0.35, -1.11]]}, {"site": "O3", "mean": -1.77, "tensor": [[-1.6, 0.86, -1.11], [0.67, -1.84, 0.92], [-0.73, 0.74, -1.88]]}, {"site": "O4", "mean": -1.78, "tensor": [[-1.11, -0.12, -0.12], [0.32, -1.95, -1.35], [0.33, -1.18, -2.28]]}, {"site": "O5", "mean": -1.56, "tensor": [[-2.47, -0.39, 0.35], [-0.69, -1.07, 0.26], [0.78, 0.28, -1.16]]}], "infrared_active_frequencies_cm-1": [-49, 46, 108, 113, 143, 147, 177, 186, 203, 216, 228, 287, 288, 311, 325, 338, 344, 364, 384, 400, 420, 432, 449, 460, 483, 530, 553, 559, 583, 613, 674, 746, 979, 1012, 1044, 1056, 1148, 1154, 1165, 1175, 1183, 1194], "permittivity_that_each_adds": null, "other_optical_frequencies_cm-1": [91, 145, 175, 196, 204, 224, 266, 273, 290, 300, 329, 355, 355, 397, 409, 425, 464, 496, 533, 561, 586, 647, 696, 715, 777, 1041, 1052, 1138, 1148, 1181, 1189, 1210, 1287], "highest_polar_longitudinal_frequency_cm-1": 1307}, "ground_state": {"method": "r²SCAN", "program": "dft", "energy_above_hull_meV_per_atom": 16, "magnetic_order": "antiferromagnetic"}, "notes_on_the_results": {"notes": ["The static permittivity is too unsure to count as a result. A vibration at Γ is imaginary, at 49i cm⁻¹, so in r²SCAN the crystal would distort, unless zero-point motion or heat holds it. The ions' response holds only at a minimum. Moving the atoms along the vibration at 49i cm⁻¹ would lower the space group to Cc. From the electrons and the real vibrations alone, the static permittivity would be 6.56 along b, and from 5.25 to 5.90 in the plane of a and c, with a mean of 5.90.", "The lowest optical vibration's kinetic energy is 91% O, and the highest one's 60% O and 40% P.", "By site, the lowest vibration's kinetic energy is 40% O2, 28% O1 and 14% O3.", "Where the gap without exact exchange is narrow or closed, as it is here, HSE06's electronic permittivity can be far off.", "The structure's symmetry forbids piezoelectricity.", "For comparison, the crystal was relaxed again and calculated wholly in PBEsol, with a U of 3.5 eV on Ru. Its volume there is 0.5% larger. Its gap on the k-mesh is then 2.15 eV. That gives a mean electronic permittivity of 3.28 and no firm static one, with the lowest vibration at 49i cm⁻¹. That relaxation, and any run in PBEsol with phonons or Berry phases, count in this record's times, but not in its values.", "The remaining notes are on the crystal's structure and ground state.", "The crystal lies 16 meV per atom above another structure of this formula, one from the Materials Project in space group P-1.", "Without a U, the gap in r²SCAN of a compound with moments on an open d shell can be several times too narrow.", "The ground state leaves out spin–orbit coupling, which is strong on Ru, and can change or remove the moments, and with them the order and any gap."]}, "run_times": {"this_property": ["r²SCAN finite-difference Γ-point phonons with their ground state (52 atoms, 36 k-points, spin-polarised): 41 min on 16 vCPUs (AMD EPYC).", "r²SCAN single point with Berry-phase polarisation, 40 runs (52 atoms, 96 k-points, spin-polarised): 46 s to 8.8 min each on 16 vCPUs, summing to 2.4 h.", "HSE06 single point (52 atoms, 18 k-points, spin-polarised): 2.4 min on 16 vCPUs (AMD EPYC).", "HSE06 DFPT permittivity and Born charges with their ground state (52 atoms, 18 k-points, further k-points of its own for the field's response, spin-polarised): 17 min on 32 vCPUs (AMD EPYC).", "PBEsol+U single point, 3 runs (52 atoms, spin-polarised): from 16 s (18 k-points) to 43 s (60 k-points) on 16 vCPUs (AMD EPYC), summing to 89 s.", "PBEsol+U search for the lowest filling of the orbitals (52 atoms, 9 k-points, spin-polarised, light settings): 4.5 min on 4 vCPUs (AMD EPYC).", "PBEsol+U relaxation (52 atoms, 18 k-points, spin-polarised, 6 steps): 34 s on 16 vCPUs (AMD EPYC).", "PBEsol+U single point with band energies, 2 runs (52 atoms, 60 k-points, spin-polarised): 50 s (bands at 10 k-points) and 71 s (bands at 44 k-points) on 16 vCPUs.", "PBEsol+U DFPT Γ-point phonons, permittivity and Born charges with their ground state (52 atoms, 24 k-points, further k-points of its own for the field's response, spin-polarised): 42 min on 16 vCPUs (AMD EPYC).", "Together these used 72 vCPU-hours."]}}